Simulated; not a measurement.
{"material": "Si/Si₀.₆₈₇₅Ge₀.₂₅Sn₀.₀₆₂₅ on Si(001)", "family": "junctions of silicon, germanium and tin", "design": {"substrate": "Si", "face": "001", "first": "Si", "second": "Si0.6875Ge0.25Sn0.0625"}, "junction": "Si/Si₀.₆₈₇₅Ge₀.₂₅Sn₀.₀₆₂₅ on Si(001)", "substrate": "Si", "face": "001", "method": "VASP. Each layer is strained to the substrate's lattice and relaxed in r²SCAN+rVV10. Its band edges are HSE06's, plus the shift that spin–orbit coupling gives the valence edge in r²SCAN. A superlattice of the two, relaxed in r²SCAN, lines them up. An alloy's conduction edge is the centre of its lowest unfolded valley. Its valence edge comes from the centre of its cell's three top levels, split again by the standard three-band formula, with its parents' calculated splitting under this strain and the cell's own strength of spin–orbit coupling.", "check_against_measurements": {"summary": "Against 19 measured junctions on (001), the barrier for holes missed by 0.10 eV on average, which passed narrowly. Most were measured by only one laboratory each, 17 have pure silicon as one side, and only three differ in tin, by up to 10%. The four barriers for electrons all join silicon to alloys with at most 35% germanium, so those in germanium-rich or tin alloys are unchecked, as are junctions of germanium with its tin alloys, the (110) face and the gaps.", "properties": {"barrier for holes": {"bar": "met", "least_change_taken_as_resolved": "0.2 eV"}, "barrier for electrons": {"bar": "missed, with only four measured junctions against the six needed, though those were 0.05 eV off on average", "least_change_taken_as_resolved": "0.2 eV"}}}, "limits": "The atoms are at rest and the interfaces abrupt. Each layer is taken as coherent and uniform, whether or not it could be grown so. This method's gaps are mostly too small, by up to about 0.3 eV in cubic III–V compounds, 0.5 in cubic II–VI ones and 0.9 in ZnO, so it can close a narrow gap that is really open. Against the centre of the top levels in cells of 256 atoms, in r²SCAN without spin–orbit coupling, an alloy's valence edge was mostly within 0.04 eV, but up to 0.12 too low in alloys of very unlike anions, whose highest, partly localised level lay up to 0.18 above it. The small cell also mixes the valleys, so the conduction edge can lie 0.3 eV above the cell's lowest level, and is then uncertain by about 0.1.", "definition": "A barrier is the step in energy that a carrier meets in passing from the first layer into the second, as the mean of the superlattice's two interfaces. For electrons it is the second layer's conduction edge less the first's, and for holes the first layer's valence edge less the second's.", "barriers_eV": {"HSE06": {"electrons": 0.062, "holes": -0.441}, "HSE06 with spin–orbit coupling": {"electrons": 0.062, "holes": -0.488}}, "alignment_as_calculated": "of type II, with electrons in the first layer and holes in the second, whose edges lie 0.63 eV apart, though its smaller barrier is near enough to zero for the method's error to change the type", "first_layer": {"material": "Si", "cell": "four atoms", "unstrained_a_by_Vegards_law_A": 5.432, "mean_strain_in_plane_percent": 0.0, "strain_along_growth_axis_percent": 0.0, "mean_tensile_stress_in_plane_GPa": 0.0, "mean_bond_lengths_A": {"Si–Si": 2.352}, "band_gap_eV": {"HSE06": 1.138, "HSE06 with spin–orbit coupling": 1.123}, "HSE06_valleys_above_conduction_edge_eV": {"Δ": [-0.0, -0.0, 0.0], "X": [0.15, 0.15, 0.15], "L": [1.1, 1.1, 1.1, 1.1], "Γ": [2.18]}, "r2SCAN_splitting_of_top_two_valence_bands_eV": 0.0, "structure_before_relaxing": {"cell_A": [[3.841, 0.0, 0.0], [0.0, 3.841, 0.0], [0.0, 0.0, 5.432]], "symbols": ["Si", "Si", "Si", "Si"], "positions_A": [[0.0, 0.0, 0.679], [1.92, 0.0, 2.037], [1.92, 1.92, 3.395], [0.0, 1.92, 4.753]]}, "structure_after_relaxing": {"cell_A": [[3.841, 0.0, 0.0], [0.0, 3.841, 0.0], [0.0, 0.0, 5.432]], "symbols": ["Si", "Si", "Si", "Si"], "positions_A": [[0.0, 0.0, 0.679], [1.92, 0.0, 2.037], [1.92, 1.92, 3.395], [0.0, 1.92, 4.753]]}}, "second_layer": {"material": "Si0.6875Ge0.25Sn0.0625", "cell": "one special quasirandom structure of 32 atoms", "unstrained_a_by_Vegards_law_A": 5.555, "mean_strain_in_plane_percent": -2.21, "strain_along_growth_axis_percent": 1.42, "mean_tensile_stress_in_plane_GPa": -3.7, "mean_bond_lengths_A": {"Ge–Ge": 2.418, "Ge–Sn": 2.551, "Si–Ge": 2.38, "Si–Si": 2.344, "Si–Sn": 2.516}, "band_gap_eV": {"HSE06": 0.758, "HSE06 with spin–orbit coupling": 0.696}, "HSE06_valleys_above_conduction_edge_eV": {"Δ": [0.0, 0.0, 0.29], "X": [0.1, 0.09, 0.38], "L": [0.81, 0.82, 0.8, 0.8], "Γ": [2.08]}, "splitting_of_top_two_valence_bands_from_its_parents_under_this_strain_eV": 0.097, "small_cells_own_highest_level_above_the_valence_edge_eV": 0.039, "structure_before_relaxing": {"cell_A": [[7.682, 0.0, 0.0], [0.0, 7.682, 0.0], [0.0, 0.0, 11.346]], "symbols": ["Si", "Si", "Si", "Si", "Si", "Si", "Si", "Ge", "Si", "Si", "Si", "Si", "Si", "Ge", "Si", "Ge", "Si", "Si", "Ge", "Si", "Si", "Sn", "Ge", "Si", "Ge", "Ge", "Sn", "Si", "Si", "Si", "Si", "Ge"], "positions_A": [[0.0, 0.0, 0.709], [1.92, 0.0, 2.127], [1.92, 1.92, 3.546], [0.0, 1.92, 4.964], [0.0, 0.0, 6.382], [1.92, 0.0, 7.801], [1.92, 1.92, 9.219], [0.0, 1.92, 10.637], [0.0, 3.841, 0.709], [1.92, 3.841, 2.127], [1.92, 5.762, 3.546], [0.0, 5.762, 4.964], [0.0, 3.841, 6.382], [1.92, 3.841, 7.801], [1.92, 5.762, 9.219], [0.0, 5.762, 10.637], [3.841, 0.0, 0.709], [5.762, 0.0, 2.127], [5.762, 1.92, 3.546], [3.841, 1.92, 4.964], [3.841, 0.0, 6.382], [5.762, 0.0, 7.801], [5.762, 1.92, 9.219], [3.841, 1.92, 10.637], [3.841, 3.841, 0.709], [5.762, 3.841, 2.127], [5.762, 5.762, 3.546], [3.841, 5.762, 4.964], [3.841, 3.841, 6.382], [5.762, 3.841, 7.801], [5.762, 5.762, 9.219], [3.841, 5.762, 10.637]]}, "structure_after_relaxing": {"cell_A": [[7.682, 0.0, 0.0], [0.0, 7.682, 0.0], [0.0, 0.0, 11.267]], "symbols": ["Si", "Si", "Si", "Si", "Si", "Si", "Si", "Ge", "Si", "Si", "Si", "Si", "Si", "Ge", "Si", "Ge", "Si", "Si", "Ge", "Si", "Si", "Sn", "Ge", "Si", "Ge", "Ge", "Sn", "Si", "Si", "Si", "Si", "Ge"], "positions_A": [[0.024, 0.011, 0.725], [1.922, 0.001, 2.139], [1.916, 1.939, 3.508], [0.045, 1.933, 4.921], [0.146, 0.021, 6.264], [1.921, 0.019, 7.752], [1.944, 1.89, 9.141], [0.072, 1.927, 10.586], [0.068, 3.829, 0.721], [1.896, 3.842, 2.157], [1.919, 5.745, 3.512], [0.137, 5.749, 5.004], [0.004, 3.824, 6.348], [1.924, 3.821, 7.766], [1.918, 5.791, 9.121], [0.028, 5.751, 10.585], [3.812, 0.034, 0.702], [5.755, 0.092, 2.004], [5.764, 1.887, 3.545], [3.795, 1.938, 4.916], [3.696, 0.017, 6.258], [5.762, -0.019, 7.699], [5.743, 2.024, 9.233], [3.78, 1.904, 10.563], [3.762, 3.804, 0.7], [5.78, 3.754, 2.025], [5.761, 5.794, 3.549], [3.702, 5.745, 4.998], [3.838, 3.829, 6.344], [5.76, 3.859, 7.725], [5.769, 5.655, 9.209], [3.819, 5.775, 10.56]]}}, "superlattice_before_relaxing": {"cell_A": [[7.682, 0.0, 0.0], [0.0, 7.682, 0.0], [0.0, 0.0, 33.197]], "symbols": ["Si", "Si", "Si", "Si", "Si", "Si", "Si", "Si", "Si", "Si", "Si", "Si", "Si", "Si", "Si", "Si", "Si", "Si", "Si", "Si", "Si", "Si", "Si", "Si", "Si", "Si", "Si", "Si", "Si", "Si", "Si", "Si", "Si", "Si", "Si", "Si", "Si", "Si", "Si", "Si", "Si", "Si", "Si", "Si", "Si", "Si", "Si", "Si", "Si", "Si", "Si", "Si", "Si", "Si", "Si", "Ge", "Si", "Si", "Si", "Si", "Si", "Ge", "Si", "Ge", "Si", "Si", "Ge", "Si", "Si", "Sn", "Ge", "Si", "Ge", "Ge", "Sn", "Si", "Si", "Si", "Si", "Ge", "Si", "Si", "Si", "Si", "Si", "Si", "Si", "Si", "Si", "Si", "Ge", "Si", "Ge", "Ge", "Sn", "Si"], "positions_A": [[0.0, 0.0, 0.679], [1.92, 0.0, 2.037], [1.92, 1.92, 3.395], [0.0, 1.92, 4.753], [0.0, 0.0, 6.111], [1.92, 0.0, 7.469], [1.92, 1.92, 8.827], [0.0, 1.92, 10.185], [0.0, 0.0, 11.543], [1.92, 0.0, 12.901], [1.92, 1.92, 14.259], [0.0, 1.92, 15.617], [0.0, 3.841, 0.679], [1.92, 3.841, 2.037], [1.92, 5.762, 3.395], [0.0, 5.762, 4.753], [0.0, 3.841, 6.111], [1.92, 3.841, 7.469], [1.92, 5.762, 8.827], [0.0, 5.762, 10.185], [0.0, 3.841, 11.543], [1.92, 3.841, 12.901], [1.92, 5.762, 14.259], [0.0, 5.762, 15.617], [3.841, 0.0, 0.679], [5.762, 0.0, 2.037], [5.762, 1.92, 3.395], [3.841, 1.92, 4.753], [3.841, 0.0, 6.111], [5.762, 0.0, 7.469], [5.762, 1.92, 8.827], [3.841, 1.92, 10.185], [3.841, 0.0, 11.543], [5.762, 0.0, 12.901], [5.762, 1.92, 14.259], [3.841, 1.92, 15.617], [3.841, 3.841, 0.679], [5.762, 3.841, 2.037], [5.762, 5.762, 3.395], [3.841, 5.762, 4.753], [3.841, 3.841, 6.111], [5.762, 3.841, 7.469], [5.762, 5.762, 8.827], [3.841, 5.762, 10.185], [3.841, 3.841, 11.543], [5.762, 3.841, 12.901], [5.762, 5.762, 14.259], [3.841, 5.762, 15.617], [0.024, 0.011, 17.021], [1.922, 0.001, 18.435], [1.916, 1.939, 19.804], [0.045, 1.933, 21.217], [0.146, 0.021, 22.56], [1.921, 0.019, 24.048], [1.944, 1.89, 25.437], [0.072, 1.927, 26.882], [0.068, 3.829, 17.017], [1.896, 3.842, 18.453], [1.919, 5.745, 19.808], [0.137, 5.749, 21.3], [0.004, 3.824, 22.644], [1.924, 3.821, 24.062], [1.918, 5.791, 25.417], [0.028, 5.751, 26.881], [3.812, 0.034, 16.998], [5.755, 0.092, 18.3], [5.764, 1.887, 19.841], [3.795, 1.938, 21.212], [3.696, 0.017, 22.554], [5.762, 7.663, 23.995], [5.743, 2.024, 25.529], [3.78, 1.904, 26.859], [3.762, 3.804, 16.996], [5.78, 3.754, 18.321], [5.761, 5.794, 19.845], [3.702, 5.745, 21.294], [3.838, 3.829, 22.64], [5.76, 3.859, 24.021], [5.769, 5.655, 25.505], [3.819, 5.775, 26.856], [0.024, 0.011, 28.288], [1.922, 0.001, 29.703], [1.916, 1.939, 31.072], [0.045, 1.933, 32.485], [0.068, 3.829, 28.284], [1.896, 3.842, 29.721], [1.919, 5.745, 31.075], [0.137, 5.749, 32.567], [3.812, 0.034, 28.265], [5.755, 0.092, 29.567], [5.764, 1.887, 31.108], [3.795, 1.938, 32.48], [3.762, 3.804, 28.264], [5.78, 3.754, 29.588], [5.761, 5.794, 31.112], [3.702, 5.745, 32.561]]}, "superlattice_after_relaxing": {"cell_A": [[7.682, 0.0, 0.0], [0.0, 7.682, 0.0], [0.0, 0.0, 33.197]], "symbols": ["Si", "Si", "Si", "Si", "Si", "Si", "Si", "Si", "Si", "Si", "Si", "Si", "Si", "Si", "Si", "Si", "Si", "Si", "Si", "Si", "Si", "Si", "Si", "Si", "Si", "Si", "Si", "Si", "Si", "Si", "Si", "Si", "Si", "Si", "Si", "Si", "Si", "Si", "Si", "Si", "Si", "Si", "Si", "Si", "Si", "Si", "Si", "Si", "Si", "Si", "Si", "Si", "Si", "Si", "Si", "Ge", "Si", "Si", "Si", "Si", "Si", "Ge", "Si", "Ge", "Si", "Si", "Ge", "Si", "Si", "Sn", "Ge", "Si", "Ge", "Ge", "Sn", "Si", "Si", "Si", "Si", "Ge", "Si", "Si", "Si", "Si", "Si", "Si", "Si", "Si", "Si", "Si", "Ge", "Si", "Ge", "Ge", "Sn", "Si"], "positions_A": [[0.028, 0.016, 0.697], [1.921, 0.024, 2.078], [1.92, 1.923, 3.443], [-0.014, 1.921, 4.766], [-0.006, -0.005, 6.115], [1.921, -0.001, 7.471], [1.921, 1.922, 8.832], [-0.002, 1.925, 10.19], [-0.006, -0.003, 11.536], [1.915, -0.008, 12.88], [1.917, 1.912, 14.221], [0.035, 1.914, 15.612], [0.025, 3.818, 0.669], [1.918, 3.812, 2.061], [1.92, 5.756, 3.396], [-0.005, 5.759, 4.748], [-0.006, 3.844, 6.116], [1.921, 3.841, 7.47], [1.921, 5.76, 8.831], [-0.004, 5.759, 10.185], [-0.005, 3.846, 11.554], [1.921, 3.854, 12.904], [1.917, 5.776, 14.268], [0.01, 5.775, 15.652], [3.81, 0.018, 0.689], [5.759, -0.0, 2.018], [5.761, 1.921, 3.381], [3.854, 1.922, 4.766], [3.846, -0.004, 6.114], [5.761, -0.003, 7.477], [5.761, 1.922, 8.832], [3.843, 1.923, 10.194], [3.848, -0.002, 11.546], [5.768, 0.001, 12.911], [5.767, 1.914, 14.281], [3.81, 1.889, 15.591], [3.813, 3.815, 0.673], [5.761, 3.837, 2.006], [5.76, 5.757, 3.376], [3.845, 5.758, 4.749], [3.846, 3.844, 6.116], [5.76, 3.844, 7.476], [5.761, 5.76, 8.831], [3.845, 5.761, 10.189], [3.846, 3.846, 11.555], [5.762, 3.845, 12.929], [5.767, 5.774, 14.288], [3.833, 5.8, 15.629], [0.031, 0.024, 17.011], [1.919, 0.007, 18.44], [1.917, 1.953, 19.789], [0.049, 1.938, 21.21], [0.15, 0.022, 22.552], [1.922, 0.02, 24.043], [1.945, 1.89, 25.432], [0.076, 1.93, 26.882], [0.043, 3.826, 16.97], [1.894, 3.84, 18.402], [1.913, 5.734, 19.786], [0.144, 5.746, 21.296], [0.004, 3.824, 22.64], [1.925, 3.821, 24.056], [1.919, 5.79, 25.411], [0.032, 5.746, 26.879], [3.808, 0.023, 17.011], [5.761, 0.095, 18.298], [5.765, 1.888, 19.838], [3.792, 1.942, 21.204], [3.692, 0.016, 22.542], [5.762, 7.661, 23.989], [5.742, 2.026, 25.528], [3.775, 1.906, 26.858], [3.796, 3.828, 16.969], [5.789, 3.76, 18.327], [5.767, 5.802, 19.847], [3.696, 5.743, 21.279], [3.838, 3.831, 22.632], [5.759, 3.858, 24.016], [5.769, 5.651, 25.503], [3.815, 5.77, 26.853], [0.023, 0.008, 28.28], [1.922, -0.003, 29.689], [1.914, 1.9, 31.091], [0.027, 1.902, 32.487], [0.082, 3.828, 28.296], [1.894, 3.841, 29.767], [1.92, 5.777, 31.104], [0.116, 5.772, 32.573], [3.812, 0.032, 28.256], [5.754, 0.089, 29.557], [5.764, 1.886, 31.092], [3.811, 1.908, 32.479], [3.746, 3.803, 28.274], [5.78, 3.75, 29.575], [5.757, 5.788, 31.096], [3.721, 5.765, 32.575]]}, "run_times": ["r²SCAN+rVV10 relaxation of a strained layer in VASP, 2 runs (4 to 32 atoms): 43 to 1,349 s each on 16 vCPUs (AMD EPYC).", "r²SCAN and HSE06 levels of a strained layer in VASP, 2 runs (4 to 32 atoms): 32 to 1,254 s each on 16 vCPUs (AMD EPYC, Intel Xeon).", "r²SCAN levels of a strained layer, without and with spin–orbit coupling, in VASP, 2 runs (4 to 32 atoms): 29 to 339 s each on 16 vCPUs (AMD EPYC, Intel Xeon).", "r²SCAN relaxation of the superlattice in VASP (96 atoms): 404 s on 60 vCPUs (AMD EPYC)."]}